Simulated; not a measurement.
{"formula": "AgCuAl2Se4", "space_group": "I-42m", "property": "surface energy and band edges", "of": {"face": "(1 0 3)", "terminations": ["Ag, with Se at 0.42 Å beneath it as cut", "Se, with Al at 0.38 Å beneath it as cut"]}, "method": {"name": "r²SCAN on a slab", "program": "dft"}, "notes": ["The cut breaks 3.5 Ag–Se (2.61 Å), 3.5 Al–Se (2.42 Å) and 3.5 Cu–Se (2.42 Å) bonds per nm², for the two new faces together.", "The slab's two sides differ, so its energy and stress are their means, and any pair of numbers is in the order of the terminations.", "The slab is bare and stoichiometric. A learned potential (PET-OMat) chose its cut.", "The remaining notes are on the crystal's structure and ground state.", "r²SCAN puts Cu's and Ag's filled d levels too high, so such a compound's gap is typically 0.6 to 1.1 eV too narrow, and can close."], "caution": "Some of these results are doubtful; see the notes after them.", "structure": {"cell": {"a": 5.595, "c": 11.775}, "sites": [["Ag", "2a", 0, 0, 0], ["Cu", "2b", 0, 0, 0.5], ["Al", "4d", 0, 0.5, 0.25], ["Se", "8i", 0.2346, 0.2346, 0.368]], "relaxed_in": "r²SCAN", "starting_structure": "a calculated one from the Alexandria database", "slab": {"atoms": 48, "thickness_A": 19.3, "surface_cell": {"a": 5.59, "b": 10.63, "gamma": 105.3}}}, "values": {"mean_surface_energy_J_per_m2": null, "ionisation_energy_eV": null, "electron_affinity_eV": null}, "ground_state": {"method": "r²SCAN", "program": "dft", "energy_above_hull_meV_per_atom": 34, "magnetic_order": "none"}, "notes_on_the_results": {"notes": ["As cut, the slab has an electric field inside, from a polar cut or from charge that passes between its sides, and it wasn't relaxed. Another termination of this face needn't have one. Such a field tilts a slab's levels, and makes its energy depend on its thickness. So its figures are unreliable, and none is given as a value."], "on_the_method": {"known_error": "None applies, since it gives no value."}}, "run_times": {"this_property": ["The learned potential PET-OMat, first guess at the structure, which DFT may not use (8 atoms): 8 s on 4 vCPUs (Intel Xeon).", "The learned potential PET-OMat, screening and relaxations of candidate slabs, 3 runs (at most 128 atoms): from 60 s (1 face) to 4.5 min (13 faces) on 16 vCPUs (Intel Xeon), summing to 6.8 min.", "r²SCAN single point, 11 runs: from 13 s (8 atoms, 80 k-points) to 2.5 min (8 atoms, 1,260 k-points) on 4 vCPUs (AMD EPYC), summing to 7.2 min.", "r²SCAN single point, 11 runs (cell with vacuum): from 23 s (64 atoms, 3 k-points) to 2.8 min (48 atoms, 60 k-points) on 16 vCPUs (AMD EPYC), summing to 11 min.", "r²SCAN relaxation in a fixed cell (24 atoms, 9 k-points, cell with vacuum, 4 steps): 49 s on 4 vCPUs (Intel Xeon Platinum 8488C).", "r²SCAN relaxation in a fixed cell, 2 runs (cell with vacuum): 27 s (48 atoms, 3 k-points, 5 steps) and 56 s (64 atoms, 4 k-points, 6 steps) on 16 vCPUs (AMD EPYC).", "r²SCAN relaxation in a fixed cell, 5 runs (cell with vacuum): from 19 s (32 atoms, 9 k-points, 5 steps) to 2.2 min (96 atoms, 4 k-points, 6 steps) on 16 vCPUs (AMD EPYC), summing to 5.8 min.", "r²SCAN single point with band energies, 4 runs (cell with vacuum): from 36 s (32 atoms, 16 k-points, bands at 24 k-points) to 4.6 min (96 atoms, 4 k-points, bands at 14 k-points) on 16 vCPUs (AMD EPYC), summing to 12 min.", "r²SCAN single point with band energies (8 atoms, 75 k-points, bands at 1 k-point): 8 s on 4 vCPUs (AMD EPYC).", "HSE06 single point, 5 runs: from 16 s (8 atoms, 75 k-points) to 7.7 min (64 atoms, 4 k-points, cell with vacuum) on 16 vCPUs, summing to 14 min.", "Together these used 14 vCPU-hours.", "These runs were for 5 cuts of its faces together."]}}